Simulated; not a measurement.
{"step": "CH3N(CH3)CHC(CH2)O* → CH3N(CH2)CHC(CH2)O* + H*", "face": "Cu(111)", "about": "Part of a network of reactions for the thermal atomic layer deposition of Cu on itself. The slab was cut from the crystal at rev-vdW-DF2's lattice (a = 3.608 Å), and is 6.2 Å thick, with its lowest 50% of atoms held. In rev-vdW-DF2's tests of this slab with Cl, CO and an adatom, a finer k-mesh than the energies' moved an energy of adsorption by up to 0.02 eV (1.4%), a wider cell (where the site was the same) by 0.03 eV (2.2%), and more held layers by 0.04 eV (3.0%), where the percentages are of those energies' mean size.", "method": "Plane-wave PAW DFT in our DFT code. rev-vdW-DF2 made the structures and vibrations, from starts that learned potentials proposed, and r²SCAN+rVV10, optB88-vdW and RPBE are single points on those structures. optB88-vdW is close kin to rev-vdW-DF2, so their agreement shows little, and RPBE has no dispersion, so it binds large fragments too weakly. A star marks what is adsorbed. Each fragment is alone in its cell on a clean face, where a film that grows is crowded and rough. Energies are electronic, with no zero-point energy unless they say so. The slab is Cu64, with its lowest 32 atoms held, in a cell of 0.90 nm² by 22.5 Å, with a dipole correction. Its k-mesh is 2×2 shifted for structures and 4×4 shifted for energies, which are extrapolated from a Gaussian smearing of 0.2 eV. Each energy had a search for lower electronic states. rev-vdW-DF2's also tested for a magnet, and the other methods have spin only where it found one. Wavenumbers are with the slab held still, so by the reduced mass the stretch of a bond to one of its atoms is too low, by up to about half where that atom is much the lighter. Reactants and products are each at their lowest found, and apart, from runs that aren't among those timed here. Atoms count as bonded within 1.22 times the sum of their covalent radii plus 0.1 Å, and hollows of different stacking aren't told apart.", "search": "The learned potential PET-MAD began 18 scans and 40 guesses with the bonds half made, and refined the lowest, which it also tried at 24 other places. Another learned potential climbed from 32 copies of the lowest tops. DFT tried 3 of the lowest paths, and a lower one may exist. Moves between sites and conformers are taken to be faster than the step. One calculator jumped between all these structures, which is the likely cause of any warning on its trajectory's energy.", "known_errors": ["Against 15 barriers of small molecules on Ru, Rh, Ir and NiAl, derived from measurements (three are those of functionals that match molecular beams, one of them RPBE), the mean absolute error was 0.41 eV (46% of the mean size) in rev-vdW-DF2, 0.50 (55%) in r²SCAN+rVV10, 0.35 (39%) in optB88-vdW and 0.16 (18%) in RPBE. On average rev-vdW-DF2 put the 7 from the gas 0.56 eV (77%) too low, the 5 splittings on the surface 0.29 eV (31%) too low and the 3 recombinations 0.28 eV (22%) too high. In rev-vdW-DF2, 29 differences between them of over 0.2 eV (0.87 on average) were 58% off, and 86% had the right sign. So rev-vdW-DF2 missed our pass mark (0.2 eV and 25%, with differences under 50% off and 85% right in sign). RPBE met it. Trends between faces are barely tested. No measured case had a halogen, a precursor or a large ligand, or was on Mo or a silicide.", "A random 162 steps were searched again on PET-MAD alone, about three times as hard and from another seed. In rev-vdW-DF2 its top was over 0.1 eV lower (about 14% of a typical barrier) in 24, and that much higher in 11. Only 10 of the lower ones were converged saddles that lead to the products, and those were at most 0.5 eV lower.", "As a test of the program alone, VASP made r²SCAN+rVV10 single points on the same structures for 1099 steps of smaller fragments without spin. Its barriers differed from our DFT code's by a mean 0.004 eV (0.6% of their mean size), and by at most 0.03."], "outcome": "The top is a saddle that was converged on DFT's forces, with a negative curvature along its mode. DFT relaxations from its two sides gave the structures before and after it. Those could stop at 0.05 eV/Å, so either may be a shelf and no true minimum.", "top_above_the_reactants_eV": {"rev-vdW-DF2": 0.79, "r²SCAN+rVV10": 0.73, "optB88-vdW": 0.84, "RPBE": 0.93, "range": "0.20 eV, 24% of their mean size (0.11 eV without RPBE)"}, "reaction_energy_eV": {"rev-vdW-DF2": 0.46, "r²SCAN+rVV10": 0.31, "optB88-vdW": 0.51, "RPBE": 0.69, "range": "0.38 eV, 77% of their mean size (0.20 eV without RPBE)", "signs": "agree"}, "rates": {"about": "By transition-state theory, at kT/h over the highest in free energy of the top and the two sides, with no tunnelling, diffusion or count of equivalent paths. Where two fragments meet, a constant is per site, and is to be multiplied by both coverages. The adsorbate's atoms vibrate harmonically on a rigid slab, with imaginary modes and those under 50 cm⁻¹ raised to that, which understates the entropy of what is loosely bound.", "°C": [200, 300, 400], "forward": {"rev-vdW-DF2_zero_point_change_to_the_top_eV": -0.17, "rev-vdW-DF2_prefactor_over_the_top_at_300_°C_per_s": "3.4e+12", "log10_rate_constant_per_s": {"rev-vdW-DF2": [5.9, 7.1, 8.0], "r²SCAN+rVV10": [6.5, 7.6, 8.4], "optB88-vdW": [5.3, 6.6, 7.6], "RPBE": [4.3, 5.8, 6.9], "range": [2.2, 1.8, 1.5], "range_without_RPBE": [1.2, 1.0, 0.8]}}, "backward": {"rev-vdW-DF2_zero_point_change_to_the_top_eV": -0.04, "rev-vdW-DF2_prefactor_over_the_top_at_300_°C_per_s": "1.4e+13", "log10_rate_constant_per_s": {"rev-vdW-DF2": [10.0, 10.6, 11.1], "r²SCAN+rVV10": [9.0, 9.8, 10.3], "optB88-vdW": [10.0, 10.6, 11.1], "RPBE": [10.9, 11.3, 11.7], "range": [1.9, 1.5, 1.4], "range_without_RPBE": [1.0, 0.8, 0.8]}}}, "in_rev-vdW-DF2": {"apart": {"CH3N(CH3)CHC(CH2)O*": "C to 1 Cu (×2); O to 1 Cu", "CH3N(CH2)CHC(CH2)O*": "C to 1 Cu (×3); O to 1 Cu", "H*": "H to 3 Cu"}, "along_the_path": {"before": {"eV_against_the_top_on_the_structures_mesh": -0.81, "parting_C9–H10_Å": 1.12, "bonded": "C to 1 Cu (×2); O to 1 Cu"}, "top": {"eV_against_the_top_on_the_structures_mesh": 0.0, "parting_C9–H10_Å": 1.84, "bonded": "C to 1 Cu (×2); O to 1 Cu; H to 1 Cu"}, "after": {"eV_against_the_top_on_the_structures_mesh": -0.09, "parting_C9–H10_Å": 2.6, "bonded": "C to 1 Cu (×2); O to 1 Cu; H to 3 Cu"}}, "at_the_top": {"bonds_to_the_slab_Å": {"C1–Cu(s)": [2.07], "O5–Cu(s)": [2.04], "C6–Cu(s)": [2.2], "H10–Cu(s)": [1.75]}, "own_bonds_Å": {"C1–C4": 1.44, "C4–O5": 1.29, "C4–C6": 1.47, "C6–N8": 1.41, "N8–C9": 1.34, "N8–C13": 1.46}, "bader_charge_e": -0.57, "bader_charges_e": {"C1": -0.19, "C4": 0.74, "O5": -1.14, "C6": 0.22, "N8": -1.14, "C9": 0.43, "C13": 0.32}, "work_function_eV": {"clean": 5.02, "with_it": 3.85}, "d_band_centre_of_the_bonded_atoms_when_clean_eV": -2.44, "largest_move_of_a_slab_atom_Å": 0.14, "wavenumbers_cm-1": "604i 57 62 87 115 147 196 214 238 269 320 366 378 462 491 605 635 639 691 697 794 847 901 927 930 991 1026 1058 1086 1095 1179 1252 1338 1381 1385 1395 1413 1422 1444 1492 2838 3005 3008 3054 3062 3067 3083 3175", "structure_Å": "C1 0.00 0.00 2.17; H2 -0.98 0.40 2.46; H3 0.85 0.54 2.59; C4 0.06 -1.44 2.21; O5 -1.01 -2.16 2.11; C6 1.38 -2.07 2.31; H7 2.18 -1.39 2.60; N8 1.55 -3.33 2.91; C9 0.72 -4.37 2.73; H10 1.29 -5.04 1.12; H11 -0.31 -4.14 2.47; H12 0.96 -5.29 3.26; C13 2.91 -3.64 3.34; H14 2.91 -4.52 3.98; H15 3.54 -3.84 2.44; H16 3.34 -2.78 3.88; Cu(s) 0.12 0.11 0.11; Cu(s) -1.25 -2.24 0.08; Cu(s) 1.47 -2.16 0.11; Cu(s) 0.11 -4.43 -0.01"}}, "run_times": ["a search for a fragment's poses with the learned potential PET-MAD (80 atoms): 581 s on 16 vCPUs (Intel Xeon).", "a search for a step's saddles with the learned potential PET-MAD (80 atoms): 2,571 s on 16 vCPUs (Intel Xeon).", "rev-vdW-DF2 search for a saddle and its ends in our DFT code, with the learned potential PET-MAD choosing the steps (80 atoms): 1,021 s on 16 vCPUs (AMD EPYC).", "rev-vdW-DF2 relaxation of a slab in our DFT code (64 atoms): 33 s on 16 vCPUs (AMD EPYC).", "rev-vdW-DF2 single point on a slab in our DFT code, with a search for lower electronic states, 3 runs (64 to 80 atoms): 61 to 483 s each on 16 vCPUs (AMD EPYC, Intel Xeon).", "r²SCAN+rVV10 single point on a slab in our DFT code, with a search for lower electronic states, 2 runs (64 to 80 atoms): 156 to 538 s each on 16 vCPUs (AMD EPYC, Intel Xeon).", "optB88-vdW single point on a slab in our DFT code, with a search for lower electronic states, 2 runs (64 to 80 atoms): 51 to 83 s each on 16 vCPUs (AMD EPYC).", "RPBE single point on a slab in our DFT code, with a search for lower electronic states, 2 runs (64 to 80 atoms): 42 to 56 s each on 16 vCPUs (AMD EPYC).", "searches for saddles and their ends with a learned potential, and not DFT (80 atoms): 18 s on one shared H100.", "rev-vdW-DF2 force constants of an adsorbate by finite differences in our DFT code, 3 runs (80 atoms): 473 to 1,345 s each on 16 vCPUs (AMD EPYC, Intel Xeon)."]}